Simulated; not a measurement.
{"formula": "Ta12MoO33", "space_group": "C2", "property": "vacancy", "of": {"defect": "Mo vacancy", "charge": 0}, "method": {"name": "r²SCAN supercell, relaxed in a fixed cell", "program": "dft", "known_error": "In 25 pure metals the vacancy's energy was 0.3 eV from the measured one on average and up to 1.1 eV off, and five vacancies other than O's in compounds with a gap were 0.2 to 1.1 eV too low; no alloy or metallic compound was checked, and of magnetic compounds only two oxides, whose O vacancies were 0.3 and 0.9 eV too high."}, "notes": ["It is in a supercell of 138 atoms that repeats every 11.5 Å.", "In the compound the chemical potential of Mo is at most its element's, and wherever it is lower, the vacancy costs less by as much.", "Only the neutral defect was calculated, though in a crystal with a gap a charged one may cost less.", "The values leave out spin–orbit coupling.", "The remaining notes are on the crystal's structure and ground state.", "The gap in r²SCAN is typically 20 to 30% too narrow, by our tests."], "caution": "Some of these results are doubtful; see the notes after them.", "structure": {"cell": {"a": 22.381, "b": 3.821, "c": 17.799, "beta": 123.43}, "sites": [["Ta", "4c", 0.035, 0.0015, 0.2862], ["Ta", "4c", 0.0831, 0, 0.6192], ["Ta", "4c", 0.1305, 0.504, 0.2322], ["Ta", "4c", 0.1337, 0.9953, 0.955], ["Ta", "4c", 0.2016, 0.0007, 0.5263], ["Ta", "4c", 0.2474, 0.4982, 0.1372], ["Mo", "2a", 0, 0.2481, 0], ["O", "2b", 0, -0.0002, 0.5], ["O", "4c", 0.0241, 0.0008, 0.6738], ["O", "4c", 0.0337, 0.5005, 0.0982], ["O", "4c", 0.049, -0.0001, 0.8442], ["O", "4c", 0.0504, 0.5015, 0.2696], ["O", "4c", 0.0719, 0.999, 0.0135], ["O", "4c", 0.0898, 0.5, 0.6311], ["O", "4c", 0.1058, 0.002, 0.2307], ["O", "4c", 0.1225, 0.0011, 0.4029], ["O", "4c", 0.1472, 0.0004, 0.5739], ["O", "4c", 0.1492, 0.4976, 0.9905], ["O", "4c", 0.1751, -0.0009, 0.7498], ["O", "4c", 0.1786, 0.4992, 0.1748], ["O", "4c", 0.1969, -0.0015, 0.9183], ["O", "4c", 0.2074, 0.501, 0.3491], ["O", "4c", 0.2218, 0.5008, 0.5189], ["O", "4c", 0.2233, -0.0019, 0.1013]], "relaxed_in": "r²SCAN", "starting_structure": "a calculated one from the Materials Project"}, "values": {"formation_energy_with_its_atom_put_in_its_element_eV": 12.03, "element_as": "bcc Mo (space group Im-3m)", "change_of_net_moment_muB": 0.0}, "ground_state": {"method": "r²SCAN", "program": "dft", "energy_above_hull_meV_per_atom": 0, "magnetic_order": "none"}, "notes_on_the_results": {"notes": ["With no atom moved, it would take 21.50 eV in a run without spin, and perhaps far less with spin.", "Relaxing moves the nearest atoms: 4 O by between 1.09 Å inwards and 0.04 Å outwards. That counts only the distance from the site, and the whole move is up to 1.51 Å. The distances that shorten by 0.4 Å or more, to under 3.6 Å, are 1 O–O from 2.95 to 1.35 Å, 2 O–O from 2.83 to 1.47 Å, 2 O–Ta from 3.84 to 2.95 Å, 2 O–O from 2.84 to 2.28 Å, 2 O–O from 3.82 to 3.05 Å, 2 O–O from 3.48 to 3.06 Å and 4 more, which may include new bonds.", "The crystal's gap in r²SCAN is 2.79 eV, and the vacancy leaves 4.0 electrons in it, about 0.5 eV above the valence band.", "A learned potential (PET-OMat) gave DFT its first guess. It also pushed the atoms around this vacancy to look for other minima, and the lowest that it reached in that way led DFT to the form that counts. Such a search can miss a still lower one. From the undistorted crystal, DFT reached the same energy. Eight further starting structures for DFT had a new bond or two between the vacancy's anions, or one anion moved into the empty site. Those gave no clearly lower form. Also relaxed: the same site from a starting structure with bonded anions, 0.07 eV higher (its largest move is O's 1.61 Å, its shortest new contact is O–O at 1.36 Å and its highest filled level lies about 0.6 eV above the valence band); the same site from a starting structure with bonded anions, 0.11 eV higher (its largest move is O's 1.65 Å, its shortest new contact is O–O at 1.36 Å and its highest filled level lies about 0.6 eV above the valence band); the same site from a starting structure with bonded anions, 0.17 eV higher (its largest move is O's 1.76 Å, its shortest new contact is O–O at 1.39 Å and its highest filled level lies about 0.4 eV above the valence band); the same site from a starting structure with an anion in the empty site, 0.50 eV higher."]}, "run_times": {"this_property": ["The learned potential PET-OMat, relaxations of a supercell with a vacancy (137 atoms, 1 defect position): 3.5 min on 16 vCPUs (AMD EPYC).", "r²SCAN relaxation in a fixed cell, 11 runs (4 k-points): from 27 s (138 atoms, 7 steps) to 4.8 min (137 atoms, 30 steps) on 16 vCPUs (AMD EPYC), summing to 26 min.", "r²SCAN single point, 24 runs (137 atoms): from 23 s (4 k-points) to 1.7 min (4 k-points, spin-polarised) on 16 vCPUs (AMD EPYC), summing to 24 min.", "r²SCAN single point (46 atoms, 36 k-points): 22 s on 16 vCPUs (Intel Xeon 6975P-C).", "Together these used 14 vCPU-hours.", "Its runs, timed or not, include those on the perfect crystal, but not any shared ones behind its element's energy."]}}